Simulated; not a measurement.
{"formula": "TlPu2O6", "space_group": "P-31m", "property": "magnetic ground state among collinear orders", "method": {"name": "r²SCAN", "program": "dft", "known_error": "On compounds of Ce, Yb and the actinides in our tests, it told rightly whether a magnet has a net moment or is an antiferromagnet in 29 of 41, and gave moments to 30 of 43 that have no magnetic order."}, "notes": ["The moments are spins alone, and a site's is that within a sphere whose radius is about 0.4 of its atom's shortest bond.", "The values with spin–orbit coupling rest on a further run, with no atom moved and the spins started along c. All the others leave it out. A small change in an actinide's spin doesn't show that the coupling matters little.", "A partly filled 5f shell has several states in r²SCAN, and a calculation can end in one that is up to 0.1 eV per atom above the lowest, with another gap and another ranking of the magnetic orders.", "The moments on plutonium are the spins alone, without the orbital moment, which opposes the spin and is usually as large or larger. The real moments on plutonium, and their order, may be quite different, or they may vanish.", "r²SCAN puts the filled 5f levels of plutonium too high and the empty ones too low, so the real gap may be much wider than r²SCAN's, as it was by 1.5 to 2 eV in our tests of three dioxides."], "caution": "Some of these results are doubtful; see the notes after them.", "values": {"magnetic_order": "ferromagnetic", "kind_of_order_is_decided_in_this_method": false, "net_moment_μB_per_formula_unit": 7.0, "magnetisation_T": 0.62, "site_moments_μB": {"Pu": [3.38, 3.08], "O": -0.09}, "with_spin_orbit": {"sizes_of_spin_moments_μB": {"Pu": {"from": 2.89, "to": 3.21}}, "net_spin_moment_μB_per_formula_unit": 6.7}, "without_it_on_the_same_k_points": {"sizes_of_spin_moments_μB": {"Pu": {"from": 3.08, "to": 3.38}}, "net_spin_moment_μB_per_formula_unit": 7.0}, "list_of_orders_from_another_structure_or_filling": [{"order": "spins opposed in 1/3 of the Pu–Pu pairs at 3.37 Å, all at 4.48 Å and 2/3 at 6.73 Å", "energy_meV_per_magnetic_atom": -50}, {"order": "spins opposed in 1/3 of the Pu–Pu pairs at 3.37 Å, none at 4.48 Å and all at 6.73 Å", "energy_meV_per_magnetic_atom": -39}, {"order": "spins opposed in 1/3 of the Pu–Pu pairs at 3.37 Å, all at 4.48 Å and all at 6.73 Å", "energy_meV_per_magnetic_atom": -36}, {"order": "spins opposed in 2/3 of the Pu–Pu pairs at 3.37 Å, all at 4.48 Å and none at 6.73 Å", "energy_meV_per_magnetic_atom": -24}, {"order": "parallel spins", "energy_meV_per_magnetic_atom": 0}, {"order": "spins opposed in all of the Pu–Pu pairs at 3.37 Å, none at 4.48 Å and all at 6.73 Å", "energy_meV_per_magnetic_atom": 14.2}]}, "structure": {"cell": {"a": 5.823, "c": 4.503}, "sites": [["Tl", "1a", 0, 0, 0], ["Pu", "2d", "1/3", "2/3", 0.5], ["O", "6k", 0.3431, 0, 0.2681]], "relaxed_in": "r²SCAN", "starting_structure": "a calculated one from the Open Quantum Materials Database"}, "ground_state": {"method": "r²SCAN", "program": "dft", "energy_above_hull_meV_per_atom": 230}, "notes_on_the_results": {"notes": ["By their coarse meshes of k-points, the list's energies can be several meV off.", "Started from a learned potential's guess instead, DFT relaxes the crystal into another form, with space group C2 and 18.57 Å³ per atom, which is 15 meV per atom lower, and which the energy above the hull doesn't count. That form is ferromagnetic, with moments of up to 2.73 μB within atomic spheres.", "The magnetic order is undecided, since an order that lay near or below parallel spins in rougher runs has no final run on this structure. The values are for the lowest that has one.", "This is the lowest state found from nine collinear starts. The list's distances and energies, per Pu, are from rougher runs with fewer k-points, on the structure to which parallel spins first relaxed. With the two compared states relaxed and with the full k-points, the best other state (spins opposed in all of the pairs at 3.37 Å, none at 4.48 Å and all at 6.73 Å) lies 6.7 meV per Pu higher. The gap depends on the magnetic order: on the k-points of the final runs in r²SCAN, an order with opposed spins at +6.7 meV per Pu has a gap about 0.8 eV wider than the given order's. The list leaves out further states, from −19.9 up.", "Parallel spins gain 78 meV per Pu by a distortion that changes the crystal's symmetry, to which an opposed order led. Much of that gain may come from another filling of the f orbitals, and not from the atoms' moves.", "A distortion to a lower symmetry shifts atoms by up to 0.03 Å, which is averaged out in the structure that is given. Before that averaging, half of Pu has 6 O at 2.20 Å and half has 6 O at 2.16 Å.", "Another order, which lay 39 meV per Pu below parallel spins in the rougher runs, has no final run on this state's structure. So their lead may be smaller.", "The list is from before parallel spins gained 78 meV per Pu, so its differences hold much of that gain, and aren't couplings of the spins."]}}